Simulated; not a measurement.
{"formula": "LaAuS2", "space_group": "Pbcm", "property": "refractive index and optical absorption", "method": {"name": "r²SCAN by independent particles, moved to HSE06's gap, without excitons, local fields, phonons or spin–orbit coupling", "program": "dft", "known_error": "In our tests on 54 crystals with direct gaps over 1.2 eV, it missed the refractive index measured below the gap by 3% on average, while Abbe numbers were about a quarter too high, and absorption near the edge was often only half the measured."}, "notes": ["If p, d or f levels of Au form a band edge, spin–orbit coupling mixes them, which can brighten a weak or forbidden transition, though not one that parity forbids, and can shrink the spread between polarisations. r²SCAN misplaces the f levels of La, so the transitions from or to them are unreliable.", "The onsets share the error of HSE06's gap. In our tests on 150 semiconductors to which it gave 1 to 4 eV, HSE06 missed the measured gap by 0.3 eV on average, and was up to about 1 eV too narrow in ionic ones.", "Coordinates of k are in the reciprocal axes of the conventional cell.", "The remaining notes are on the crystal's structure and ground state.", "The gap in r²SCAN is typically 20 to 30% too narrow, by our tests."], "caution": "Some of these results are doubtful; see the notes after them.", "values": {"refractive_index_at_long_wavelengths": 2.85, "electronic_permittivity": 8.14, "refractive_index_at_589_nm": 3.2, "refractive_index_at_589_nm_by_polarisation": {"along a": 3.06, "along b": 3.09, "along c": 3.45}, "birefringence_at_long_wavelengths": 0.231, "birefringence_at_589_nm": 0.394, "abbe_number": null, "onset_of_direct_absorption_at_1_per_μm_eV": 2.34, "onset_above_band_gap_eV": 0.25, "onset_of_direct_absorption_at_10_per_μm_eV": 2.99, "direct_absorption_at_589_nm_per_μm": 0, "efficiency_of_an_ideal_solar_cell_0.5_μm_thick_by_direct_absorption_percent": 13.9}, "structure": {"cell": {"a": 6.344, "b": 7.392, "c": 7.866}, "sites": [["La", "4d", 0.1612, 0.0373, 0.25], ["Au", "4c", 0.4963, 0.25, 0], ["S", "4c", 0.9234, 0.25, 0], ["S", "4d", 0.3947, 0.4047, 0.25]], "relaxed_in": "r²SCAN", "starting_structure": "a calculated one from the Open Quantum Materials Database"}, "ground_state": {"method": "r²SCAN", "program": "dft", "energy_above_hull_meV_per_atom": 42, "magnetic_order": "none"}, "notes_on_the_results": {"notes": ["Every transition is moved up by 0.48 eV, which makes the least direct gap 2.18 eV, as in HSE06. The band gap in HSE06 is 2.08 eV, and without phonons nothing is absorbed between the two.", "The transition across r²SCAN's least direct gap, at the zone-boundary point k = (0.5, 0, 0), is forbidden or nearly so: its Kane energy 2|p|²/m is under 0.01 eV. The first transition at that point whose mean Kane energy is 1 eV or more lies 1.22 eV higher.", "Some polarisation reaches 1 per μm at 2.32 eV, and at 2.61 eV all of them do, a spread of 0.29 eV. By axis, it is first reached at 2.61 eV along a, 2.36 eV along b and 2.32 eV along c.", "Up to 9 eV, the mean ε₂, smoothed by 0.1 eV, has peaks of 14 at 3.9 eV and 11 at 5.0 eV.", "The mean index rises by 0.4054 from 656 to 486 nm, for an Abbe number of 5.4, which doesn't count, since the crystal absorbs at or near those wavelengths.", "Sunlight (AM1.5G) offers 12.8 mA/cm² above the band gap of 2.08 eV, of which a film 500 nm thick on a mirror, with no reflection at its front, absorbs 8.5 by direct transitions. With only the radiative loss of a perfect absorber with that gap, a film's efficiency would be 13.9%.", "Spin–orbit coupling, which is left out, narrows the least direct gap by 0.05 eV, and may move the onsets by as much.", "The remaining notes are on the crystal's structure and ground state.", "The crystal's relaxation began in space group P2_1/c with 16 atoms in the primitive cell, and ended within 0.03 Å of the higher symmetry of space group Pbcm.", "Another structure of this formula, one from Alexandria in space group Pnnm, lies 28 meV per atom below the crystal."]}, "run_times": {"this_property": ["HSE06 single point with band energies (16 atoms, 36 k-points, bands at 5 k-points): 42 s on 16 vCPUs (AMD EPYC).", "r²SCAN single point with independent-particle optics (16 atoms, 48 k-points, 24-point k-mesh for the optics, 201 bands, k·p interpolation between the k-points): 2.2 min on 4 vCPUs (AMD EPYC).", "r²SCAN single point with independent-particle optics (16 atoms, 48 k-points, 1 k-point for the optics, 76 empty bands): 26 s on 4 vCPUs (AMD EPYC).", "Together these used 22 vCPU-minutes."]}}